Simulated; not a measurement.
{"formula": "CoFeAlO4", "space_group": "P4_122", "property": "refractive index and optical absorption", "method": {"name": "r²SCAN+U by independent particles, moved to HSE06's gap, without excitons, local fields, phonons or spin–orbit coupling", "program": "dft", "known_error": "We have no test on magnets, and in our tests on 54 other crystals with direct gaps over 1.2 eV, it missed the refractive index measured below the gap by 3% on average."}, "notes": ["In a magnet one shift for all transitions is crude, and those within an ion's own shell, which colour many such crystals, are missing.", "The onsets share the error of HSE06's gap. In our tests on 44 magnetic insulators of 3d metals, HSE06 missed the measured gap, mostly an edge of absorption, by 0.7 eV on average, and was usually too wide.", "The remaining notes are on the crystal's structure and ground state.", "In our tests on oxides, the gap in r²SCAN with a U missed measured ones by 0.5 eV on average, and was about as often too wide as too narrow.", "r²SCAN+U can choose the wrong magnetic order, or give one to a crystal that really has none."], "structure": {"cell": {"a": 5.865, "c": 8.25}, "sites": [["Co", "4c", 0.2509, 0.2509, 0.375], ["Fe", "4a", 0, 0.2573, 0], ["Al", "4b", 0.5, 0.2576, 0], ["O", "8d", 0.032, 0.2622, 0.7546], ["O", "8d", 0.2622, 0.4801, 0.9812]], "relaxed_in": "r²SCAN+U (U = 2.3 eV on Co and 2.5 eV on Fe)", "starting_structure": "a calculated one from the Open Quantum Materials Database"}, "values": {"refractive_index_at_long_wavelengths": 2.01, "electronic_permittivity": 4.05, "refractive_index_at_589_nm": 2.08, "birefringence_at_long_wavelengths": 0.0, "birefringence_at_589_nm": 0.0, "abbe_number": 18, "onset_of_direct_absorption_at_1_per_μm_eV": 3.49, "onset_above_band_gap_eV": 0.93, "onset_of_direct_absorption_at_10_per_μm_eV": 3.85, "direct_absorption_at_589_nm_per_μm": 0, "efficiency_of_an_ideal_solar_cell_0.5_μm_thick_by_direct_absorption_percent": 1.0}, "ground_state": {"method": "r²SCAN+U", "program": "dft", "energy_above_hull_meV_per_atom": 11, "magnetic_order": "ferrimagnetic"}, "notes_on_the_results": {"notes": ["Every transition is moved up by 0.83 eV, which makes the least direct gap 3.22 eV, as in HSE06. The band gap in HSE06 is 2.56 eV, and without a phonon or the flip of a spin nothing is absorbed between the two.", "The transition across r²SCAN+U's least direct gap, at Γ, is weak: its Kane energy 2|p|²/m is 0.01 eV, as a mean over polarisations (0.02 across c and 0.00 along c). That is summed over the 3 transitions within about 0.03 eV of the lowest. The first transition at that point whose mean Kane energy is 1 eV or more lies 1.85 eV higher.", "The polarisations' onsets lie close together: their spread, from where one reaches 1 per μm to where all do, is 0.01 eV.", "Up to 10 eV, the mean ε₂, smoothed by 0.1 eV, has peaks of 4.0 at 5.4 eV and 2.9 at 7.2 eV.", "Sunlight (AM1.5G) offers 5.5 mA/cm² above the band gap of 2.56 eV, of which a film 500 nm thick on a mirror, with no reflection at its front, absorbs 0.5 by direct transitions. With only the radiative loss of a perfect absorber with that gap, a film's efficiency would be 1.0%."]}, "run_times": {"this_property": ["HSE06 single point with band energies (28 atoms, 32 k-points, bands at 1 k-point, spin-polarised): 69 s on 16 vCPUs (AMD EPYC).", "r²SCAN+U single point with independent-particle optics (28 atoms, 150 k-points, 75-point k-mesh for the optics, 233 bands, k·p interpolation between the k-points, spin-polarised): 70 s on 16 vCPUs (AMD EPYC).", "r²SCAN+U single point with independent-particle optics (28 atoms, 150 k-points, 1 k-point for the optics, 77 empty bands, spin-polarised): 69 s on 16 vCPUs (AMD EPYC).", "Together these used 55 vCPU-minutes."]}}